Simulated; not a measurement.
{"formula": "Mg2SbN3", "space_group": "Cmc2_1", "property": "surface energy and band edges", "of": {"face": "(0 0 1)", "terminations": ["Mg2Sb, with 3 N at 0.61 Å beneath it as cut", "3 N, with Mg2Sb at 0.61 Å beneath it as cut"]}, "method": {"name": "r²SCAN on a slab", "program": "dft"}, "notes": ["The cut breaks 6.6 Mg–N (2.09 Å) and 3.3 Sb–N (2.05 Å) bonds per nm², for the two new faces together.", "The slab's two sides differ, so its energy and stress are their means, and any pair of numbers is in the order of the terminations.", "The slab is bare and stoichiometric. A learned potential (PET-OMat) chose its cut.", "The values leave out spin–orbit coupling.", "The remaining notes are on the crystal's structure and ground state.", "The gap in r²SCAN is typically 20 to 30% too narrow, by our tests."], "caution": "Some of these results are doubtful; see the notes after them.", "values": {"mean_surface_energy_J_per_m2": null, "ionisation_energy_eV": null, "electron_affinity_eV": null}, "structure": {"cell": {"a": 10.257, "b": 5.897, "c": 5.357}, "sites": [["Mg", "8b", 0.1703, 0.1622, 0], ["Sb", "4a", 0, 0.3244, 0.4942], ["N", "4a", 0, 0.347, 0.8752], ["N", "8b", 0.1606, 0.1745, 0.3893]], "relaxed_in": "r²SCAN", "starting_structure": "a calculated one from the Materials Project", "slab": {"atoms": 36, "thickness_A": 16.1, "surface_cell": {"a": 5.9, "b": 5.92, "gamma": 60.1}}}, "ground_state": {"method": "r²SCAN", "program": "dft", "energy_above_hull_meV_per_atom": 0, "magnetic_order": "none"}, "notes_on_the_results": {"notes": ["As cut, the slab has an electric field inside, from a polar cut or from charge that passes between its sides, and it wasn't relaxed. Another termination of this face needn't have one. Such a field tilts a slab's levels, and makes its energy depend on its thickness. So its figures are unreliable, and none is given as a value.", "The remaining notes are on the crystal's structure and ground state.", "An estimate puts this formula's other structure higher. It rests on a stored DFT result in the DFT code's r²SCAN+rVV10, shifted by a fit to the scale of the DFT code's r²SCAN. Only the shift depends on a structure that a learned potential relaxed."], "on_the_method": {"known_error": "None applies, since it gives no value."}}, "run_times": {"this_property": ["The learned potential PET-OMat, first guess at the structure, which DFT may not use (12 atoms): 8 s on 4 vCPUs (AMD EPYC).", "The learned potential PET-OMat, screening and relaxations of candidate slabs, 4 runs (at most 128 atoms): from 61 s (1 face) to 8.0 min (12 faces) on 16 vCPUs (AMD EPYC), summing to 12 min.", "r²SCAN relaxation in a fixed cell, 3 runs (cell with vacuum): from 22 s (24 atoms, 9 k-points, 4 steps) to 78 s (48 atoms, 6 k-points, 5 steps) on 4 vCPUs, summing to 2.5 min.", "r²SCAN relaxation in a fixed cell, 3 runs (cell with vacuum, 4 steps): from 14 s (36 atoms, 9 k-points) to 27 s (72 atoms, 6 k-points) on 16 vCPUs (AMD EPYC), summing to 57 s.", "r²SCAN single point, 12 runs: from 7 s (12 atoms, 72 k-points) to 68 s (48 atoms, 8 k-points, cell with vacuum) on 4 vCPUs, summing to 5.0 min.", "r²SCAN single point, 4 runs (cell with vacuum): from 15 s (36 atoms, 16 k-points) to 69 s (36 atoms, 100 k-points) on 16 vCPUs (AMD EPYC), summing to 2.3 min.", "r²SCAN single point with band energies, 3 runs (cell with vacuum): from 35 s (36 atoms, 16 k-points, bands at 28 k-points) to 74 s (72 atoms, 8 k-points, bands at 18 k-points) on 16 vCPUs (AMD EPYC), summing to 2.8 min.", "r²SCAN single point with band energies, 2 runs (12 atoms, bands at 1 k-point): 8 s (64 k-points) and 8 s (48 k-points) on 4 vCPUs (AMD EPYC).", "HSE06 single point with band energies (12 atoms, 64 k-points, bands at 2 k-points): 18 s on 16 vCPUs (AMD EPYC).", "HSE06 single point, 3 runs (cell with vacuum): from 84 s (24 atoms, 9 k-points) to 9.2 min (48 atoms, 6 k-points) on 16 vCPUs (AMD EPYC), summing to 13 min.", "Together these used 8.9 vCPU-hours.", "These runs were for 4 cuts of its faces together."]}}